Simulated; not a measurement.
{"formula": "Al2GeO5", "space_group": "P-1", "property": "point defect", "of": {"defect": "Cl on O's site", "site": ["O", "2i", 0.048, 0.2918, 0.0597]}, "method": {"name": "r²SCAN supercell at one k-point, searched from several starting structures in PBEsol, corrected for its size, and set against HSE06's band edges", "program": "VASP 6.6.1, with our DFT code for the band edges and the permittivity, and pydefect 0.10.1 for the correction"}, "notes": ["The remaining notes are on the crystal's structure and ground state.", "The gap in r²SCAN is typically 20 to 30% too narrow, by our tests."], "caution": "Some of these results are doubtful; see the notes after them.", "structure": {"cell": {"a": 5.641, "b": 7.262, "c": 8.03, "alpha": 73.91, "beta": 89.86, "gamma": 78.86}, "sites": [["Al", "2i", 0.0446, 0.3177, 0.2971], ["Al", "2i", 0.1409, 0.9025, 0.3898], ["Al", "2i", 0.3392, 0.1078, 0.0885], ["Al", "2i", 0.4484, 0.7083, 0.6974], ["Ge", "2i", 0.2059, 0.7015, 0.066], ["Ge", "2i", 0.309, 0.2944, 0.6679], ["O", "2i", 0.048, 0.2918, 0.0597], ["O", "2i", 0.0583, 0.2833, 0.5475], ["O", "2i", 0.1367, 0.8826, 0.631], ["O", "2i", 0.1639, 0.8989, 0.159], ["O", "2i", 0.2519, 0.5117, 0.7326], ["O", "2i", 0.258, 0.4882, 0.2438], ["O", "2i", 0.3215, 0.1185, 0.3183], ["O", "2i", 0.3732, 0.1029, 0.8625], ["O", "2i", 0.4425, 0.7256, 0.4607], ["O", "2i", 0.4465, 0.7171, 0.9284]], "relaxed_in": "r²SCAN", "starting_structure": "a guess, made by putting other elements into another crystal's structure, and relaxing or resizing it with learned potentials"}, "values": {"host_band_gap_eV": 6.04, "stable_charges": null, "transition_levels": [{"charges": "+1/0", "above_valence_band_eV": null, "below_conduction_band_eV": null}, {"charges": "0/-1", "above_valence_band_eV": null, "below_conduction_band_eV": null}], "formation_energy_with_fermi_level_at_valence_band_top_eV": {"+1": -0.4, "0": null, "-1": 8.5}, "formation_energy_with_fermi_level_in_mid_gap_eV": 2.62, "growth_for_these_energies": {"favours_the_defect": "most", "chemical_potentials_from_elements_at_0_K_eV": {"Cl": -1.37, "O": -2.77}, "in_equilibrium_with": ["elemental Ge", "solid Al₂O₃ from the Materials Project", "solid GeCl₄ from the Materials Project"]}, "unpaired_electrons": {"+1": 0, "0": 1, "-1": 0}}, "ground_state": {"method": "r²SCAN", "program": "our DFT code", "energy_above_hull_meV_per_atom": 0, "magnetic_order": "none"}, "notes_on_the_results": {"notes": ["Charges from +1 to −1 were calculated, in a supercell of 96 atoms whose images lie 9.8 Å apart. There, at one mean-value k-point, away from Γ, VASP relaxed 14 defect structures with PBEsol, and then, with r²SCAN, the best at each charge that the defect held. A relaxation stops, often at its first step in the second functional, once it is predicted to gain under 4 meV more in the first or 8 meV in the second, and that gain is counted. One that runs out of steps may have up to 50 meV left. The size correction (after Kumagai and Oba) uses a static permittivity of 8.0 to 9.1 by axis. Of three sites it is on the one that is lowest at a charge of +1, by 0.08 and 0.33 eV in PBEsol. Its other charges were started only there, and on another site its levels may differ. Of the ten sites that O has, only three were calculated.", "Aligned by the mean electrostatic potential, HSE06's valence-band top lies 0.91 eV below r²SCAN's, and its conduction-band bottom 0.26 eV above r²SCAN's, whose gap is 4.87 eV with the supercell's settings. Unless it is said below, a deep level stays put while those edges move, so its depth changes by that edge's shift.", "The charges' crossing (+1/−1) lies 4.45 eV above the valence-band top.", "At a charge of +1, it has 1 Ge at 2.14 Å and 2 Al at 2.27 to 2.38 Å, where O had 1 Ge at 1.74 Å and 2 Al at 1.88 to 1.97 Å, and lies 0.3 Å off the site. At a charge of −1, it has 2 Al at 2.24 to 2.34 Å and 1 Ge at 2.47 Å, where O had 1 Ge at 1.74 Å and 2 Al at 1.88 to 1.97 Å, and lies 0.3 Å off the site, and one Ge atom has moved 0.9 Å away from the defect's site. At a charge of 0 the defect has the localised electron. 34% of its orbital is on one Ge, with 49% in all on five O nearby. The Ge's 3 bonds to O, of 1.75 Å, lengthen by 0.07 Å, and its bond to Cl, of 2.14 Å, lengthens by 0.16 Å. The Ge moves 0.30 Å relative to those neighbours. A bond forms between two Ge, which close from 3.12 to 2.69 Å.", "The following capture's numbers are only for information, and aren't settled, since the energy of one of its two charges isn't. At a charge of 0 the defect can capture a hole from the valence-band top, which frees 4.04 eV. The atoms then move, by 3.3 amu^½ Å in mass-weighted distance, and give 1.76 eV to phonons, so the emission peaks at 2.28 eV. Of that relaxation, 0.32 eV is the correction for the cell's size, mostly for the ions' polarisation beyond it. The motion and its forces are only those within the cell. By the forces that set off that motion, the phonons' mean energy is 66 meV, and so the Huang–Rhys factor is 27. That makes the band 0.80 eV wide at half its height in the cold, and 0.87 eV at 300 K. The two states' parabolas cross 0.74 eV up, which is the classical barrier to capture without light. Any error in HSE06's gap passes into these energies.", "At a charge of 0 the electron is loosely trapped. In our tests such ones came out up to 1.1 eV deeper than in HSE06, so that charge's energy and levels aren't settled.", "These numbers aren't settled, and are only for information. The charges that came out stable are +1, 0 and −1. With the Fermi level at the valence-band top, the formation energy came out at 3.64 eV at a charge of 0. A localised carrier's energy is from an orbital of the distorted cell without it, and moves with its band edge from r²SCAN to HSE06. Counted from the valence-band top, the runs put the level (+1/0) at 4.04 eV and the level (0/−1) at 4.86 eV.", "Cl₂ and O₂ are taken as no richer than at 1000 K and 1 bar, and all else is at 0 K. With the Fermi level less than 0.40 eV above the valence-band top its energy is below zero, so it would form until it had pushed the Fermi level back. The supercell's shape and volume were held, and the strain around this Cl reaches its images, so the formation energies may be too high or too low.", "Only the nearest neighbours are listed, so longer bonds may be left out. HSE06 often makes so wide a gap too narrow, by a few tenths of an eV or, in the widest, by over 2 eV, so levels may lie further from one edge or both than is given, and one just inside the true gap may be missed. The edges' error also passes into the formation energies of charged states, and of those with a shallow or localised carrier."], "on_the_method": {"known_error": "Twenty donors' levels were 0.15 eV from measured ones on average, but the seven deeper than 0.1 eV were 0.4 off and the worst 1.4; formation energies were 0.5 eV off for Schottky and Frenkel pairs, nearly all in halides, and a like calculation of neutral oxygen vacancies was 0.8 eV off."}}, "run_times": {"this_property": ["Our DFT code, r²SCAN single point (32 atoms, 36 k-points): 13 s on 16 vCPUs (Intel Xeon).", "Our DFT code, HSE06 single point with band energies (32 atoms, 18 k-points, bands at 1 k-point): 76 s on 16 vCPUs (Intel Xeon).", "Our DFT code, r²SCAN single point with band energies (32 atoms, 60 k-points, bands at 4 k-points): 10 s on 16 vCPUs (Intel Xeon).", "Our DFT code, r²SCAN DFPT Γ-point phonons, permittivity and Born charges with their ground state (32 atoms, 36 k-points, further k-points of its own for the field's response): 1.8 min on 16 vCPUs (AMD EPYC).", "pydefect, finite-size charge corrections, 16 runs: 2 to 3 s each on 4 vCPUs (Intel Xeon), summing to 34 s.", "Its runs, timed or not, include those on the perfect crystal, and any on an element, but not those behind its hull of competing phases."]}}